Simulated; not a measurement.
{"formula": "ZnSn2O5", "space_group": "Cmcm", "property": "point defect", "of": {"defect": "interstitial H"}, "method": {"name": "DD-RSH-CAM supercell at one k-point, with the atoms held where r²SCAN left them after a search in PBEsol, and corrected for its size", "program": "VASP 6.6.1, with our DFT code for the band gap and the permittivities, and pydefect 0.10.1 for the correction", "known_error": "Hydrogen's levels were 0.13 eV from measured ones on average in eight semiconductors."}, "notes": ["Charges from +1 to −1 were calculated, in a supercell of 80 atoms whose images lie 10.3 Å apart. There, at one mean-value k-point, away from Γ, VASP relaxed eleven defect structures with PBEsol, and then, with r²SCAN, the best at each charge that the defect held. A relaxation stops, often at its first step in the second functional, once it is predicted to gain under 4 meV more in the first or 8 meV in the second, and that gain is counted. One that runs out of steps may have up to 50 meV left. The size correction (after Kumagai and Oba) uses a static permittivity of 9.2 to 15.7 by axis.", "VASP then ran DD-RSH-CAM on four of the defect's structures and on the perfect cell, with the atoms held. Those are the states that were stable in r²SCAN or might become so, and the hybrid hasn't tested any other charge. The valence-band top is the perfect cell's highest level, moved by r²SCAN's step from its k-point to the true top, and the gap of 4.3 eV is DD-RSH-CAM's by our DFT code. These values leave out spin–orbit coupling, which hardly changes the ground state's gap. DD-RSH-CAM's share of exact exchange falls from 100% at short range to 26% at long range, which is the inverse of the crystal's electronic permittivity, and is half way between at 0.3 Å.", "Only its likeliest places were calculated, so a lower one may have been missed. Only the nearest neighbours are listed, so longer bonds may be left out.", "The remaining notes are on the crystal's structure and ground state.", "The gap of an oxide of Zn, Cd, In or tetravalent Sn in r²SCAN is often half the real one."], "caution": "Some of these results are doubtful; see the notes after them.", "structure": {"cell": {"a": 3.937, "b": 10.326, "c": 10.28}, "sites": [["Zn", "4c", 0, 0.1823, 0.25], ["Sn", "8f", 0, 0.1368, 0.567], ["O", "4c", 0, 0.7752, 0.25], ["O", "8f", 0, 0.0513, 0.1135], ["O", "8f", 0, 0.3076, 0.06]], "relaxed_in": "r²SCAN", "starting_structure": "a calculated one from the Alexandria database"}, "values": {"host_band_gap_eV": 4.29, "stable_charges": [1, 0], "transition_levels": [{"charges": "+1/0", "above_valence_band_eV": 4.27, "below_conduction_band_eV": 0.02, "kind": "shallow donor"}]}, "ground_state": {"method": "r²SCAN", "program": "our DFT code", "energy_above_hull_meV_per_atom": 85, "magnetic_order": "none"}, "notes_on_the_results": {"notes": ["As the Fermi level rises through the gap, the defect's charge goes from +1 to 0. (+1/0) is shallow: no deeper state of its electron was found, and a hydrogen-like model with a calculated band mass of 0.25 free-electron masses binds it by roughly 0.022 eV. No negative state was found to be stable in the gap.", "Counting from the valence-band top, the study from r²SCAN's energies, in HSE06's gap of 2.7 eV, has (+1/0) shallow, about 0.022 eV from the conduction-band bottom by a hydrogen-like model.", "At a charge of +1, it has 1 O at 1.01 Å.", "These further numbers aren't settled. Another state at a charge of 0 isn't counted, since some of the charge is in a band. If it is counted, then by DD-RSH-CAM's own states, at +1, 0 and −1, (+1/0) lies 0.26 eV inside the conduction band. The energy of so spread an electron depends on the cell. At its one k-point, the perfect crystal's lowest empty level lies 0.82 eV above the conduction-band bottom, and the electron gains up to 0.45 eV by exchange with itself.", "A shallow level's depth isn't the hybrid's own, since the model takes its mass and permittivity from the study in r²SCAN. In our tests on nine oxides of Zn, Cd or main-group metals, DD-RSH-CAM's gap was always wider than the measured one, by 0.7 eV on average. So this gap may be too wide, and levels may lie nearer one edge or both than is given."]}, "run_times": {"this_property": ["Our DFT code, r²SCAN DFPT permittivity and Born charges with their ground state (16 atoms, 80 k-points, further k-points of its own for the field's response): 52 s on 16 vCPUs (AMD EPYC).", "Our DFT code, RPA@r²SCAN dielectric matrix at one q-point with its ground state (16 atoms, 3 k-points, 872 empty bands, 150 eV screening cutoff): 14 s on 16 vCPUs (AMD EPYC).", "Our DFT code, DD-RSH-CAM single point (16 atoms, 81 k-points): 69 s on 16 vCPUs (Intel Xeon).", "Our DFT code, DD-RSH-CAM's screened stand-in single point with band energies (16 atoms, 81 k-points, bands at 3 k-points): 78 s on 16 vCPUs (AMD EPYC).", "Our DFT code, r²SCAN single point (16 atoms, 48 k-points): 11 s on 4 vCPUs (Intel Xeon Platinum 8259CL).", "Our DFT code, HSE06 single point with band energies (16 atoms, 81 k-points, bands at 3 k-points): 83 s on 16 vCPUs (Intel Xeon).", "Our DFT code, r²SCAN single point with band energies (16 atoms, 96 k-points, bands at 4 k-points): 12 s on 4 vCPUs (Intel Xeon 6975P-C).", "Our DFT code, r²SCAN DFPT Γ-point phonons, permittivity and Born charges with their ground state (16 atoms, 80 k-points, further k-points of its own for the field's response): 6.0 min on 4 vCPUs (Intel Xeon Platinum 8488C).", "pydefect, finite-size charge corrections, 16 runs: 2 to 4 s each on 4 vCPUs (AMD EPYC), summing to 48 s.", "Its runs, timed or not, include those on the perfect crystal, and the semilocal search for the defect's structures."]}}